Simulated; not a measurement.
{"film": "amorphous Ga–Sn oxide (Ga:Sn = 1:1)", "defect": "one added H", "series": "Added H atoms in amorphous Ga–Sn oxide (Ga:Sn = 1:1), from site to site", "method": "Plane-wave PAW DFT in our DFT code, at the one k-point (¼, ¼, ¼) and at the film's own fixed lattice. r²SCAN found the structures, with the middle of a smooth cutoff at 330 eV in the searches and then at 540 eV. HSE06, DD-PBE0 and HISS are single points at those structures, at 510 eV. DD-PBE0 has 1/ε∞ = 0.279 of exact exchange, by the film's calculated ε∞, and HISS is a double range-separated hybrid. An even number of electrons was relaxed without spin, and then tested for a lower magnetic state in r²SCAN, but in the hybrids only at saddles with a narrow gap. \"HSE06, relaxed\" is no single point, but has each structure converged again in HSE06. At each charge DFT relaxed starting structures about the site, and for a full shell that stayed there a learned potential proposed more. The lowest form at the site was taken, which needn't be the lowest in the cell. Where hops were searched, it then settled, step by step, into any lower minimum that it reaches with its electrons kept, either over less than 0.2 eV or, if that minimum is no hop away, by a way no higher than its lowest hop. Values are for the settled form unless they say otherwise. H was searched throughout one sphere, of radius 3.5 Å about an O, so its forms lie at different places. At +1 it's a hydroxyl. At −1 it was searched as H⁻ on metal, and separately as a hydroxyl beside two electrons that metals trap within 4.2 Å of the H, and a level takes the lower of those in each method unless it says otherwise. That second search mostly began by drawing two metals together as the O between them made way, or by making room for a lone pair on any Sn, Sb or Ge. It had no learned potential, hops or settling, so how fast its form arises is unknown, and charge 0 wasn't started from it. A hop moves an O or H by over 1.5 Å to another site, or changes what an H is bonded to. It keeps any trapped electrons at every minimum and saddle on its way, and in r²SCAN has a barrier back of at least 0.15 eV. Its barrier is r²SCAN's highest saddle over the start, with no zero-point energy or correction for images. Where it has several, those within 0.1 eV of that one were tested too, and some lower ones, as where its prefactor is large. Its rate adds the waiting time over any of them that lengthens the wait by a quarter or more in some method. An untested one may still be the slowest. A rate is along that one way, and counts no time in any minimum but the start. A hop's end may fall further. A single hop may be undone, so these aren't the activation energies of diffusion. Climbing-image nudged elastic bands (NEBs) ran towards the likeliest neighbouring minima. A saddle was sought at each hump, and any that converged was relaxed down both sides, until saddles, or NEBs with no hump, joined the two ends, or a few rounds had run. The lowest hops found are given, with each sort of end in turn. Rates are from harmonic transition-state theory with quantum modes and no thermal expansion, times Skodje and Truhlar's tunnelling factor for a parabolic barrier. A prefactor is one saddle's rate divided by exp(−barrier/kT), so it includes the zero-point energy, which the barrier leaves out. Every method's rate has r²SCAN's prefactor, in which any other mode within 15 cm⁻¹ of zero counts as 15. The modes are the whole cell's, at the lower cutoff. Structures and charges are r²SCAN's. A metal counts as bonded to O and to H within 2.35 and 2.2 Å for Ga and 2.6 and 2.35 Å for Sn. A bond to O is broken or made if it passes that by 0.15 Å on both sides. Coordinates are in Å from the O, the vacant site, the H or the middle of two H.", "film's_making": "The film is modelled by 6 cubic and periodic cells of 154 atoms, with no surface and no hydrogen of their own. They're fully oxidised (Ga at +3, Sn at +4), so no cation dopes them, and they have no carriers. A learned potential cooled each from a melt, at 30 K/ps from 1,900 to 700 K, at no pressure. Its cations began mixed at random, and cells so small can't show whether they would separate. r²SCAN relaxed the cells to zero pressure, though a cube keeps a shear stress, mostly of 1 to 2 GPa, and aged them: it put a vacancy (neutral, and +2) or a proton at each O, or a hydride beside each metal atom, relaxed, undid that and relaxed again, and kept forms that were over 0.04 eV lower with no O–O or metal–metal bond. A wider search can still find lower ones. A sputtered or ALD film isn't made so, and its structure may differ.", "known_errors": "A random sample of defects was repeated, across some tens of amorphous oxides of In or Sn with various other cations. At the same structures, 55 r²SCAN barriers differed in VASP by 0.04 eV (root mean square; 5% of their mean). Against the RPA at the same structures, 227 barriers differed by 14% of their mean in r²SCAN, 8% in HSE06, 7% in DD-PBE0 and 18% in HISS (root mean squares). On average r²SCAN's were 7% lower, and HISS's 7% higher. The following tests are of the same methods in amorphous In–Ga–Zn oxides, and not in this film. At 34 sites r²SCAN's search was repeated with twice the effort and another seed. Of their 50 lowest barriers, 37 stayed within 0.05 eV. The rest moved by a median of 24%, and three several-fold, mostly as the defect began in another form. At the full cutoff and with opposite finite differences, 12 hops' r²SCAN prefactors moved by 0.08 of a decade (root mean square; 20%), but the harmonic approximation itself wasn't tested. Converged again in cells eight times as large, in r²SCAN at the lower cutoff, 61 barriers moved by 0.10 eV (root mean square; 12% of their mean), and most where the defect rearranges the film widely. Nine more had saddles whose filled level lay over r²SCAN's conduction edge or within 0.3 eV of it, and at least four of those ionised. Even with their electrons kept at the defect, the nine fell by 25% on average (17% in HSE06 at those structures), and two by over 75%. ", "lab_check": "Nothing that this method gives for defects in this film has been checked against measurements. Against six measured amorphous oxides with Sn or Mg, HSE06's gaps were on average 31% too narrow, and HISS's and DD-PBE0's 12 and 15% off (root mean squares). What follows is of the same method in oxides of In, Ga and Zn alone. We found no measurement of single hops in a film, or of H⁻'s, so only H⁺'s long-range diffusion was tested. For H⁺ in crystalline In₂O₃, HSE06's diffusivity at 450 °C was 6 times the measured one, within our bar of 30 times, but its activation energy was 44% (0.21 eV) too high, which misses our bar of 25%. In amorphous InGaZnO₄, HSE06's diffusivity (a geometric mean of eight cells) was off from four measured ones by a factor of 12 (from the logarithms' root mean square), within the bar of 30, being about 12 times too low at 100 °C and 19 times too high at 400. Its activation energy was 54% (0.44 eV) over the slope through those four, which misses the bar of 25%, and the other methods' were 46 to 68% over. The search was widened after the first comparison, in which HSE06 had a factor of 14 and 61%. The four are from one study, by way of a later paper's figure, of films rich in H whose ratio we took to be 1:1:1, and don't lie on one line: deuterium's slope up to 200 °C is 0.89 eV, and H's from 300 °C is 1.29. In crystalline ZnO, where we set no bar as measured slopes disagree, HSE06's diffusivity at 300 °C was about 85 times two measured ones, which traps may lower. Models of films' anneals and transistors' drift that were built on like calculations have missed their tests against measurements.", "cell": {"atoms": "Ga28 Sn28 O98", "side_Å": 12.39, "film's_density_g/cm³": 5.95}, "site": "cell 6, site 150, an O that was chosen at random, apart from its cell's others", "charges": [{"charge": "+1", "start": {"hydrogen_is": "a hydroxyl", "hydrogen": [{"nearest_O_Å": 0.973, "next_O_Å": 2.16, "between_those_O_Å": 2.93, "nearest_O's_metals": "Ga at 2.15 Å (6 O), Sn at 2.21 Å (6 O), Sn at 2.49 Å (6 O)", "Bader_charge_e": 0.6}]}, "search": "20 relaxations at neighbouring places, 20 NEBs and 24 saddles", "hops": [{"hop": "the proton moves to another O", "saddles_on_the_way": 1, "H_moves_Å": [2.59], "film's_change": {"furthest_move": "O by 0.47 Å", "bonds_broken": "1 Ga–O"}, "saddle": {"its_unstable_mode_moves_most": "H", "hydrogen": [{"nearest_O_Å": 1.195, "next_O_Å": 1.31, "between_those_O_Å": 2.48, "nearest_O's_metals": "Sn at 2.09 Å (6 O), Sn at 2.14 Å (5 O)", "Bader_charge_e": 0.61}], "atoms_within_3.5_Å_of_the_moving_H_xyz": "H 0.00 0.00 0.00; O 0.65 -0.83 -0.57; O -0.57 1.13 0.34; Ga 0.50 1.71 -1.33; Sn -0.61 -1.34 -2.16; O -0.57 0.71 -2.54; O -0.32 -0.73 2.65; O -2.35 -0.69 -1.31; O 2.23 1.64 -0.59; Sn -0.18 1.28 2.63; Sn 2.67 -1.45 -0.82; O 1.35 2.16 1.86; Ga 2.93 1.13 1.08; Sn -2.64 2.08 0.45; O -3.34 0.26 0.97", "imaginary_wavenumber_cm⁻¹": 1097}, "end": {"hydrogen_is": "a hydroxyl", "hydrogen": [{"nearest_O_Å": 0.98, "next_O_Å": 1.96, "between_those_O_Å": 2.9, "nearest_O's_metals": "Sn at 2.12 Å (6 O), Sn at 2.23 Å (6 O)", "Bader_charge_e": 0.6}]}, "end_over_the_start_eV": {"r²SCAN": 0.17, "HSE06": 0.13, "DD-PBE0": 0.12, "HISS": 0.05, "HSE06, relaxed": 0.14}, "barrier_eV": {"r²SCAN": 0.71, "HSE06": 0.74, "DD-PBE0": 0.76, "HISS": 0.8, "HSE06, relaxed": 0.74}, "barrier's_range_across_methods": {"eV": 0.09, "percent_of_their_mean": 12}, "zero-point_change_eV": -0.14, "rates": {"100 °C": {"prefactor_THz": 1300.0, "log10_of_the_rate_per_second": {"r²SCAN": 5.5, "HSE06": 5.1, "DD-PBE0": 4.9, "HISS": 4.4, "HSE06, relaxed": 5.1}, "range_in_decades": 1.2, "H's_rate_over_D's": 6.4}, "250 °C": {"prefactor_THz": 260.0, "log10_of_the_rate_per_second": {"r²SCAN": 7.6, "HSE06": 7.3, "DD-PBE0": 7.1, "HISS": 6.7, "HSE06, relaxed": 7.3}, "range_in_decades": 0.8, "H's_rate_over_D's": 3.5}, "400 °C": {"prefactor_THz": 120.0, "log10_of_the_rate_per_second": {"r²SCAN": 8.8, "HSE06": 8.6, "DD-PBE0": 8.4, "HISS": 8.1, "HSE06, relaxed": 8.5}, "range_in_decades": 0.6, "H's_rate_over_D's": 2.6}}}, {"hop": "the proton moves to another O", "saddles_on_the_way": 2, "H_moves_Å": [3.1], "film's_change": {"furthest_move": "Ga by 0.61 Å", "move_over_0.5_Å": "1 Ga", "bonds_broken": "2 Ga–O"}, "saddle": {"its_unstable_mode_moves_most": "H", "hydrogen": [{"nearest_O_Å": 1.135, "next_O_Å": 1.35, "between_those_O_Å": 2.45, "nearest_O's_metals": "Ga at 1.88 Å (4 O), Sn at 2.13 Å (6 O)", "Bader_charge_e": 0.61}], "atoms_within_3.5_Å_of_the_moving_H_xyz": "H 0.00 0.00 0.00; O 0.27 0.74 -0.82; O -0.31 -1.18 0.59; Ga 0.92 -1.80 -0.74; O -1.94 1.29 0.55; Ga 1.56 1.97 -0.20; Sn -1.68 1.23 -1.54; Sn -2.34 -0.77 0.91; O -2.45 -0.69 -1.14; O 2.61 -1.28 -0.09; O 1.66 -0.80 2.35; O -1.36 -0.21 2.77; O -0.28 -2.27 -2.15; O 2.16 1.85 1.56", "imaginary_wavenumber_cm⁻¹": 480}, "end": {"hydrogen_is": "a hydroxyl", "hydrogen": [{"nearest_O_Å": 0.982, "next_O_Å": 2.06, "between_those_O_Å": 2.87, "nearest_O's_metals": "Ga at 1.92 Å (4 O), Sn at 2.22 Å (6 O)", "Bader_charge_e": 0.6}]}, "end_over_the_start_eV": {"r²SCAN": 0.85, "HSE06": 0.8, "DD-PBE0": 0.8, "HISS": 0.79, "HSE06, relaxed": 0.8}, "barrier_eV": {"r²SCAN": 1.04, "HSE06": 1.0, "DD-PBE0": 1.01, "HISS": 1.03, "HSE06, relaxed": 0.98}, "barrier's_range_across_methods": {"eV": 0.05, "percent_of_their_mean": 5}, "zero-point_change_eV": -0.08, "rates": {"100 °C": {"prefactor_THz": 54.0, "log10_of_the_rate_per_second": {"r²SCAN": -0.2, "HSE06": 0.2, "DD-PBE0": 0.1, "HISS": -0.2, "HSE06, relaxed": 0.5}, "range_in_decades": 0.7, "H's_rate_over_D's": 3.1}, "250 °C": {"prefactor_THz": 23.0, "log10_of_the_rate_per_second": {"r²SCAN": 3.4, "HSE06": 3.7, "DD-PBE0": 3.7, "HISS": 3.4, "HSE06, relaxed": 3.9}, "range_in_decades": 0.5, "H's_rate_over_D's": 2.3}, "400 °C": {"prefactor_THz": 14.0, "log10_of_the_rate_per_second": {"r²SCAN": 5.4, "HSE06": 5.7, "DD-PBE0": 5.6, "HISS": 5.4, "HSE06, relaxed": 5.8}, "range_in_decades": 0.4, "H's_rate_over_D's": 1.9}}}, {"hop": "the proton moves to another O", "saddles_on_the_way": 1, "H_moves_Å": [1.63], "film's_change": {"furthest_move": "Ga by 0.33 Å", "bonds_broken": "1 Sn–O"}, "saddle": {"its_unstable_mode_moves_most": "H", "hydrogen": [{"nearest_O_Å": 1.223, "next_O_Å": 1.3, "between_those_O_Å": 2.39, "nearest_O's_metals": "Sn at 2.07 Å (6 O), Sn at 2.15 Å (6 O)", "Bader_charge_e": 0.61}], "atoms_within_3.5_Å_of_the_moving_H_xyz": "H 0.00 0.00 0.00; O -1.19 0.02 0.29; O 1.01 0.79 -0.23; Sn -0.82 1.99 -0.21; O -0.44 -1.09 -2.00; O 1.60 -1.07 1.91; Sn 1.67 0.96 1.91; O 0.25 2.50 1.58; O -0.82 1.86 -2.25; Ga 2.31 1.03 -1.79; Sn -2.01 -1.99 -1.27; Sn -2.87 -0.46 1.55; O 2.72 -1.08 -1.51; O 0.22 0.61 3.33; Ga -0.58 0.30 -3.35; O 1.28 0.37 -3.24", "imaginary_wavenumber_cm⁻¹": 1377}, "end": {"hydrogen_is": "a hydroxyl", "hydrogen": [{"nearest_O_Å": 0.974, "next_O_Å": 2.18, "between_those_O_Å": 2.7, "nearest_O's_metals": "Sn at 2.08 Å (6 O), Sn at 2.16 Å (6 O)", "Bader_charge_e": 0.62}]}, "end_over_the_start_eV": {"r²SCAN": 0.64, "HSE06": 0.6, "DD-PBE0": 0.6, "HISS": 0.58, "HSE06, relaxed": 0.6}, "barrier_eV": {"r²SCAN": 1.16, "HSE06": 1.15, "DD-PBE0": 1.17, "HISS": 1.23, "HSE06, relaxed": 1.15}, "barrier's_range_across_methods": {"eV": 0.08, "percent_of_their_mean": 7}, "zero-point_change_eV": -0.12, "rates": {"100 °C": {"prefactor_THz": 1600.0, "log10_of_the_rate_per_second": {"r²SCAN": -0.5, "HSE06": -0.4, "DD-PBE0": -0.6, "HISS": -1.4, "HSE06, relaxed": -0.3}, "range_in_decades": 1.1, "H's_rate_over_D's": 9.5}, "250 °C": {"prefactor_THz": 230.0, "log10_of_the_rate_per_second": {"r²SCAN": 3.2, "HSE06": 3.3, "DD-PBE0": 3.1, "HISS": 2.5, "HSE06, relaxed": 3.3}, "range_in_decades": 0.8, "H's_rate_over_D's": 3.9}, "400 °C": {"prefactor_THz": 100.0, "log10_of_the_rate_per_second": {"r²SCAN": 5.3, "HSE06": 5.4, "DD-PBE0": 5.2, "HISS": 4.8, "HSE06, relaxed": 5.4}, "range_in_decades": 0.6, "H's_rate_over_D's": 2.8}}}]}, {"charge": "−1", "start": {"hydrogen_is": "H on metal", "hydrogen": [{"nearest_O_Å": 2.35, "its_metals": "Ga at 1.59 Å (3 O), Ga at 1.70 Å (4 O)", "Bader_charge_e": -0.46}]}, "search": "62 relaxations at neighbouring places, 11 NEBs and 24 saddles", "ionising": "It can give electrons to the conduction band, as it becomes a hydroxyl. In r²SCAN the lowest such way found has its top 2.15 eV over the start. That is only an upper bound, and has no rate, since the band lies well over its true edge at this k-point.", "hops": "None with a converged saddle and its electrons trapped all the way was found within about 2.5 eV, which doesn't show that there is none."}], "note_on_the_runs": "A run of rough relaxations has up to four, with the time of all and the steps of the longest.", "run_times": ["rough r²SCAN relaxations of a search, in our DFT code, 23 runs (155 atoms): 141 to 1,280 s each on 4 vCPUs (AMD EPYC, Intel Xeon).", "rough r²SCAN bands, with their saddles and descents, in our DFT code, 31 runs (155 atoms): 477 to 6,751 s each on 4 vCPUs (AMD EPYC, Intel Xeon).", "r²SCAN saddle search and single point, in our DFT code, 4 runs (155 atoms): 219 to 664 s each on 8 vCPUs (AMD EPYC, Intel Xeon).", "single points in HSE06, DD-PBE0, HISS, with the search for lower states, in our DFT code, 6 runs (155 atoms): 500 to 825 s each on 16 vCPUs (AMD EPYC, Intel Xeon).", "HSE06 saddle search and single point, in our DFT code, 3 runs (155 atoms): 771 to 1,120 s each on 16 vCPUs (AMD EPYC, Intel Xeon).", "r²SCAN relaxation and single point, in our DFT code, 3 runs (155 atoms): 184 to 220 s each on 8 vCPUs (AMD EPYC, Intel Xeon).", "HSE06 relaxation and single point, in our DFT code, 3 runs (155 atoms): 404 to 637 s each on 16 vCPUs (AMD EPYC, Intel Xeon).", "the whole cell's rough r²SCAN force constants, by finite differences, in our DFT code, 4 runs (155 atoms): 174 to 234 s each on one H100."]}